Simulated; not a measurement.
{"formula": "MnS", "space_group": "F-43m", "property": "the electronic and static permittivities, Born charges and optical vibrations at Γ", "method": {"name": "the dielectric response, starting from the crystal as relaxed in PBE+U (U = 3.9 eV on Mn)", "program": "our DFT code", "run_in": "PBE+U", "as_run": ["Our DFT code calculated the response to a field and the vibrations at Γ by perturbation theory in PBE+U, for the relaxed crystal, in its magnetic order and averaged over that order's domains."], "by_quantity": ["birefringence: PBE+U, of the electrons alone, at long wavelengths; in size", "refractive index: PBE+U, of the electrons alone, at long wavelengths"], "in_general": "Perturbation theory gives the electronic permittivity and, except in most magnets, the Born charges. Where it can't take the ground state's functional, another stands in. Harmonic vibrations give the ions' part. Against measurements, r²SCAN's electronic permittivity was typically 5% off (HSE06's 2%), at worst 31% high or 66% low, and the top frequency 3%. Across 120 crystals, r²SCAN's static permittivity was typically 4% off below 20, and 21% above. Our DFT code gives the electrons' response and force constants. A repeat uses VASP. Our own scripts take slopes where runs give only forces or Berry phases, impose symmetry and sum rules, find the modes, and apply Gonze and Lee's formulas."}, "notes": ["Our DFT code calculated the response to a field and the vibrations at Γ by perturbation theory in PBE+U, for the relaxed crystal, in its magnetic order and averaged over that order's domains."], "structure": {"cell": {"a": 5.694}, "sites": [["Mn", "4a", 0, 0, 0], ["S", "4c", 0.25, 0.25, 0.25]], "relaxed_in": "PBE+U (U = 3.9 eV on Mn)", "starting_structure": "a measured one from the Crystallography Open Database"}, "values": {"electronic_permittivity": 5.11, "static_permittivity": 7.9, "refractive_index": 2.26, "birefringence": 0, "lowest_optical_vibration_at_Γ_in_cm⁻¹": 268, "highest_vibration_at_Γ_without_the_longitudinal_shift_in_cm⁻¹": 268, "highest_vibration_at_Γ_with_the_longitudinal_shift_in_cm⁻¹": 333}, "notes_on_the_results": {"notes": ["Electronic permittivity ε∞, with the ions held: 5.11. Well below the gap and above the vibrations, the mean gives a refractive index of 2.260.", "Born charges in e, as means over directions: Mn +1.95, S −1.95.", "Static permittivity, with the ions free and the cell held: 7.89. The ions' part comes from the vibration at 268 cm⁻¹, whose kinetic energy is 63% S and 37% Mn.", "Optical vibrations at Γ, without the longitudinal shift, in cm⁻¹: 268* (×3). Those marked * are infrared-active. With the field that a long polar wave brings, the highest frequency in any direction is 333 cm⁻¹."]}, "run_times": {"this_calculation": ["Our DFT code, PBE+U DFPT Γ-point phonons, permittivity and Born charges with their ground state (8 atoms, 75 k-points, 144-point k-mesh for the field's response in a reduced basis, spin-polarised): 2.3 min on 16 vCPUs (AMD EPYC)."]}}